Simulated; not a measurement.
{"formula": "Ta4Rh", "space_group": "I4/m", "property": "relaxed structure and formation energy", "method": {"name": "r²SCAN", "program": "dft", "known_error": "On alloys and other crystals with few anions or none in our tests, it missed measured formation enthalpies by 0.05 eV per atom and volumes by 1.5% on average. Its competing phases and elements may have used any of our builds. Put on one zero, their energies agreed within 0.13 meV per atom in nine of ten, but about one magnetic run in fifty ended in another state."}, "notes": ["A learned potential took the relaxation's first steps, and DFT finished it. No distortion of lower symmetry was looked for, except any that an order of spins or orbitals brings, so the crystal may be unstable against one.", "The values with spin–orbit coupling rest on a further run, with no atom moved. All the others leave it out.", "The hull is built from a list of measured and predicted phases of these elements, in the same method. Most of those were relaxed by a learned potential and then loosely by DFT, which in a few left the potential's cell as it was.", "In our tests the cohesive energies of 22 transition metals missed by 0.4 eV per atom on average, and a compound carries its elements' errors in proportion.", "The states at the Fermi level are averaged over about 0.1 eV.", "The formation energy is relative to bcc Ta and fcc Rh.", "Our list of phases has no other structure of this formula, so none was compared."], "structure": {"cell": {"a": 7.174, "c": 3.317}, "sites": [["Ta", "8h", 0.2015, 0.4015, 0], ["Rh", "2a", 0, 0, 0]], "relaxed_in": "r²SCAN", "before_relaxation": {"source": "a calculated one from the Alexandria database", "space_group": "I4/m", "cell": {"a": 7.223, "c": 3.331}, "sites": [["Ta", "8h", 0.2008, 0.4015, 0], ["Rh", "2a", 0, 0, 0]]}}, "values": {"formation_energy_eV_per_atom": -0.249, "energy_above_hull_meV_per_atom": 45, "cohesive_energy_eV_per_atom": 7.7, "band_gap_eV": 0.0, "states_at_fermi_level_per_eV_per_atom": 0.64, "unenhanced_sommerfeld_coefficient_mJ_per_K2_per_mol_of_atoms": 1.52, "density_g_per_cm3": 16.08, "volume_Å3_per_atom": 17.07, "magnetic_order": "none", "formation_energy_with_spin_orbit_eV_per_atom": -0.253, "band_gap_with_spin_orbit_eV": 0.0, "states_at_fermi_level_with_spin_orbit_per_eV_per_atom": 0.63, "dimensions_of_bonding": 3, "is_polar": false, "nearest_neighbours_Å": {"Ta–Rh": 2.8}, "neighbours": {"Ta": "3 Rh (2 at 2.80 and 1 at 3.22 Å) and 11 Ta (6 at 2.82 and 5 at 3.19 to 3.32 Å)", "Rh": "12 Ta (8 at 2.80 and 4 at 3.22 Å)"}, "shortest_distances_of_other_pairs_Å": {"Rh–Rh": 3.32}, "lowest_mixture_of_other_formulas": [{"formula": "Ta5Rh", "space_group": "C2/m", "share_of_atoms": 0.6, "formation_energy_eV_per_atom": -0.247, "structure_is_from": "Alexandria"}, {"formula": "Ta3Rh", "space_group": "Pm-3n", "share_of_atoms": 0.4, "formation_energy_eV_per_atom": -0.364, "structure_is_by_analogy": true}], "energy_above_that_mixture_meV_per_atom": 45}, "notes_on_the_results": {"notes": ["The relaxed crystal is itself among the listed phases, one from Alexandria.", "No lower state came from starting with parallel or opposed spins."]}, "run_times": {"relaxation_and_ground_state": ["The learned potential PET-MAD, first guess at the structure, which DFT may not use (5 atoms): 14 s on 4 vCPUs (AMD EPYC).", "r²SCAN single point, 8 runs: from 7 s (5 atoms, 375 k-points, light settings) to 16 s (10 atoms, 192 k-points, spin-polarised, light settings) on 4 vCPUs (AMD EPYC), summing to 78 s.", "r²SCAN single point, 2 runs (10 atoms, 192 k-points, spin-polarised, light settings): 9 to 11 s each on 16 vCPUs (AMD EPYC).", "r²SCAN relaxation (5 atoms, 648 k-points, 6 steps): 7 s on 16 vCPUs (AMD EPYC).", "r²SCAN single point with band energies (5 atoms, 648 k-points, bands at 348 k-points): 14 s on 4 vCPUs (AMD EPYC).", "r²SCAN single point with density of states (5 atoms, 192 k-points, 1,536-point k-mesh for the density of states): 13 s on 4 vCPUs (AMD EPYC).", "r²SCAN+SOC single point with density of states (5 atoms, 192 k-points, 1,536-point k-mesh for the density of states): 11 s on 16 vCPUs (AMD EPYC).", "Together these used 18 vCPU-minutes."]}}